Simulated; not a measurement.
{"formula": "Ga3SiCN3", "space_group": "Pm", "property": "dielectric response", "method": {"name": "r²SCAN perturbation theory, at 0 K", "program": "dft", "known_error": "In our tests against measurements, in r²SCAN, electronic permittivities of main-group and closed-shell compounds were typically 4% too high (65 crystals), and static ones under 20 were 4% off (85, mostly measured at room temperature)."}, "notes": ["The indices and the reflectance, at normal incidence, hold well below the gap and above the vibrations, and the polarisability is by Clausius and Mossotti's relation. A single permittivity is a mean over directions, and the single index and the reflectance follow from the mean electronic permittivity. The principal indices are listed lowest first, and the birefringence is their spread.", "Tensors have x along a and y in the plane of a and b, and a Born tensor is that of the atom at its site's listed position, with a row for each direction of the field. An element's sites are numbered in the structure's order.", "The listed frequencies are harmonic, at Γ and transverse, with each degenerate set given once. Stability away from Γ wasn't calculated.", "The static permittivity is for a cell that keeps its shape, so it leaves out any part from a piezoelectric strain.", "The remaining notes are on the crystal's structure and ground state.", "The gap in r²SCAN is typically 20 to 30% too narrow, by our tests."], "caution": "Some of these results are doubtful; see the notes after them.", "structure": {"cell": {"a": 5.141, "b": 3.145, "c": 5.457, "beta": 90.33}, "sites": [["Ga", "1a", 0, 0, 0], ["Ga", "1a", 0.4956, 0, 0.6673], ["Ga", "1b", 0.4999, 0.5, 0.1746], ["Si", "1b", 0.9971, 0.5, 0.5007], ["C", "1a", 0.8829, 0, 0.6503], ["N", "1a", 0.3805, 0, 0.0061], ["N", "1b", 0.3446, 0.5, 0.5006], ["N", "1b", 0.8839, 0.5, 0.1908]], "relaxed_in": "r²SCAN", "starting_structure": "a calculated one from the Open Quantum Materials Database"}, "values": {"static_permittivity": 10.1, "electronic_permittivity": 5.62, "ionic_permittivity": 4.44, "refractive_index": 2.37, "principal_refractive_indices": [2.351, 2.361, 2.398], "birefringence": 0.047, "reflectance_below_the_gap": 0.165, "electronic_polarisability_Å3_per_formula_unit": 12.8, "static_permittivity_tensor": [[10.7, 0, -0.04], [0, 9.77, 0], [-0.04, 0, 9.73]], "electronic_permittivity_tensor": [[5.75, 0, 0], [0, 5.53, 0], [0, 0, 5.58]], "born_charges_e": [{"site": "Ga1", "mean": 2.61, "tensor": [[2.71, 0, -0.04], [0, 2.48, 0], [-0.04, 0, 2.64]]}, {"site": "Ga2", "mean": 2.59, "tensor": [[2.79, 0, -0.04], [0, 2.48, 0], [0.05, 0, 2.51]]}, {"site": "Ga3", "mean": 2.73, "tensor": [[2.8, 0, 0.08], [0, 2.67, 0], [-0.03, 0, 2.7]]}, {"site": "Si", "mean": 3.0, "tensor": [[3.03, 0, 0.02], [0, 3.05, 0], [0.02, 0, 2.93]]}, {"site": "C", "mean": -2.56, "tensor": [[-2.42, 0, 0.13], [0, -2.9, 0], [0.16, 0, -2.36]]}, {"site": "N1", "mean": -2.69, "tensor": [[-2.82, 0, -0.01], [0, -2.55, 0], [-0.05, 0, -2.69]]}, {"site": "N2", "mean": -2.85, "tensor": [[-3.41, 0, -0.01], [0, -2.63, 0], [0.04, 0, -2.51]]}, {"site": "N3", "mean": -2.84, "tensor": [[-2.68, 0, -0.12], [0, -2.6, 0], [-0.15, 0, -3.23]]}], "infrared_active_frequencies_cm-1": [148, 163, 163, 205, 262, 263, 314, 417, 429, 533, 547, 551, 566, 616, 638, 676, 707, 748, 778, 791, 796], "permittivity_that_each_adds": [0.0, 0.01, 0.01, 0.02, 0.01, 0.11, 0.0, 0.24, 0.4, 0.01, 0.38, 0.89, 0.69, 0.07, 0.37, 0.18, 0.19, 0.38, 0.1, 0.04, 0.32], "other_optical_frequencies_cm-1": [], "highest_polar_longitudinal_frequency_cm-1": 894}, "ground_state": {"method": "r²SCAN", "program": "dft", "energy_above_hull_meV_per_atom": 52, "magnetic_order": "none"}, "notes_on_the_results": {"notes": ["The k-mesh may be coarse for the vibrations. It wasn't refined further, since a small error in their forces would change the static permittivity by under 4%.", "Of the 4.44 that the ions add to the mean permittivity, 0.89 comes from the vibration at 551 cm⁻¹ (kinetic energy 87% N), 0.69 from that at 566 cm⁻¹ (85% N) and 0.40 from that at 429 cm⁻¹ (39% Si, 37% Ga and 18% N). The lowest vibration that adds 0.1 or more is at 263 cm⁻¹ (52% Si, 29% Ga and 19% C), and adds 0.11. The polar vibrations' mean frequency, weighted by what each adds and taken over inverse squares, is 542 cm⁻¹. That leaves out those under 263 cm⁻¹, which together add only 0.05.", "The lowest optical vibration's kinetic energy is 91% Ga, and the highest one's 73% C and 27% Si."]}, "run_times": {"this_property": ["r²SCAN DFPT Γ-point phonons, permittivity and Born charges with their ground state (8 atoms, 90 k-points, further k-points of its own for the field's response): 92 s on 4 vCPUs (Intel Xeon Platinum 8175M)."]}}